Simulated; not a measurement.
{"step": "SiH2Cl* → SiHCl* + H*", "face": "Mo(321)", "about": "Part of a network of reactions for the thermal atomic layer deposition of Mo on itself. The slab was cut from the crystal at rev-vdW-DF2's lattice (a = 3.149 Å), and is 8.2 Å thick, with its lowest 45% of atoms held. It has narrow (110) terraces, between close-packed steps. In rev-vdW-DF2's tests of this slab with Cl, CO and an adatom, a finer k-mesh than the energies' moved an energy of adsorption by up to 0.02 eV (0.9%), a wider cell (where the site was the same) by 0.010 eV (0.5%), and more held layers by 0.007 eV (0.4%), where the percentages are of those energies' mean size.", "method": "Plane-wave PAW DFT in our DFT code. rev-vdW-DF2 made the structures and vibrations, from starts that learned potentials proposed, and r²SCAN+rVV10, optB88-vdW and RPBE are single points on those structures. optB88-vdW is close kin to rev-vdW-DF2, so their agreement shows little, and RPBE has no dispersion, so it binds large fragments too weakly. A star marks what is adsorbed. Each fragment is alone in its cell on a clean face, where a film that grows is crowded and rough. Energies are electronic, with no zero-point energy unless they say so. The slab is Mo66, with its lowest 30 atoms held, in a cell of 1.11 nm² by 22.5 Å, with a dipole correction. Its k-mesh is 2×2 shifted for structures and 3×3 for energies, which are extrapolated from a Gaussian smearing of 0.2 eV. Each energy had a search for lower electronic states. rev-vdW-DF2's also tested for a magnet, and the other methods have spin only where it found one. Wavenumbers are with the slab held still, so by the reduced mass the stretch of a bond to one of its atoms is too low, by up to about half where that atom is much the lighter. Reactants and products are each at their lowest found, and apart, from runs that aren't among those timed here. Atoms count as bonded within 1.22 times the sum of their covalent radii plus 0.1 Å, and hollows of different stacking aren't told apart.", "search": "The learned potential PET-MAD began 18 scans and 40 guesses with the bonds half made, and refined the lowest, which it also tried at 24 other places. Another learned potential climbed from 32 copies of the lowest tops. DFT tried 4 of the lowest paths, and a lower one may exist. Moves between sites and conformers are taken to be faster than the step. One calculator jumped between all these structures, which is the likely cause of any warning on its trajectory's energy.", "known_errors": ["Against 15 barriers of small molecules on Ru, Rh, Ir and NiAl, derived from measurements (three are those of functionals that match molecular beams, one of them RPBE), the mean absolute error was 0.41 eV (46% of the mean size) in rev-vdW-DF2, 0.50 (55%) in r²SCAN+rVV10, 0.35 (39%) in optB88-vdW and 0.16 (18%) in RPBE. On average rev-vdW-DF2 put the 7 from the gas 0.56 eV (77%) too low, the 5 splittings on the surface 0.29 eV (31%) too low and the 3 recombinations 0.28 eV (22%) too high. In rev-vdW-DF2, 29 differences between them of over 0.2 eV (0.87 on average) were 58% off, and 86% had the right sign. So rev-vdW-DF2 missed our pass mark (0.2 eV and 25%, with differences under 50% off and 85% right in sign). RPBE met it. Trends between faces are barely tested. No measured case had a halogen, a precursor or a large ligand, or was on Mo or a silicide.", "A random 162 steps were searched again on PET-MAD alone, about three times as hard and from another seed. In rev-vdW-DF2 its top was over 0.1 eV lower (about 14% of a typical barrier) in 24, and that much higher in 11. Only 10 of the lower ones were converged saddles that lead to the products, and those were at most 0.5 eV lower.", "As a test of the program alone, VASP made r²SCAN+rVV10 single points on the same structures for 1099 steps of smaller fragments without spin. Its barriers differed from our DFT code's by a mean 0.004 eV (0.6% of their mean size), and by at most 0.03."], "outcome": "The top is a saddle that was converged on DFT's forces, with a negative curvature along its mode. DFT relaxations from its two sides gave the structures before and after it. Those could stop at 0.05 eV/Å, so either may be a shelf and no true minimum.", "top_above_the_reactants_eV": {"rev-vdW-DF2": 0.11, "r²SCAN+rVV10": 0.12, "optB88-vdW": 0.12, "RPBE": 0.09, "range": "0.03 eV, 27% of their mean size (0.01 eV without RPBE)"}, "reaction_energy_eV": {"rev-vdW-DF2": -0.4, "r²SCAN+rVV10": -0.43, "optB88-vdW": -0.41, "RPBE": -0.44, "range": "0.04 eV, 10% of their mean size (0.03 eV without RPBE)", "signs": "agree"}, "rates": {"about": "By transition-state theory, at kT/h over the highest in free energy of the top and the two sides, with no tunnelling, diffusion or count of equivalent paths. Where two fragments meet, a constant is per site, and is to be multiplied by both coverages. The adsorbate's atoms vibrate harmonically on a rigid slab, with imaginary modes and those under 50 cm⁻¹ raised to that, which understates the entropy of what is loosely bound.", "°C": [200, 300, 400], "forward": {"rev-vdW-DF2_zero_point_change_to_the_top_eV": -0.07, "rev-vdW-DF2_prefactor_over_the_top_at_300_°C_per_s": "1.3e+13", "log10_rate_constant_per_s": {"rev-vdW-DF2": [12.6, 12.7, 12.9], "r²SCAN+rVV10": [12.5, 12.6, 12.8], "optB88-vdW": [12.4, 12.6, 12.7], "RPBE": [12.8, 12.9, 13.0], "range": [0.4, 0.3, 0.3], "range_without_RPBE": [0.2, 0.1, 0.2]}}, "backward": {"rev-vdW-DF2_zero_point_change_to_the_top_eV": -0.04, "rev-vdW-DF2_prefactor_over_the_top_at_300_°C_per_s": "7.3e+12", "log10_rate_constant_per_s": {"rev-vdW-DF2": [7.9, 8.8, 9.5], "r²SCAN+rVV10": [7.4, 8.4, 9.1], "optB88-vdW": [7.6, 8.6, 9.3], "RPBE": [7.6, 8.6, 9.3], "range": [0.5, 0.4, 0.4], "range_without_RPBE": [0.5, 0.4, 0.4]}}}, "in_rev-vdW-DF2": {"apart": {"SiH2Cl*": "Si to 6 Mo; H to 1 Mo (×2)", "H*": "H to 2 Mo", "SiHCl*": "Si to 6 Mo; H to 1 Mo"}, "along_the_path": {"before": {"eV_against_the_top_on_the_structures_mesh": -0.1, "parting_Si1–H3_Å": 1.68, "bonded": "Si to 6 Mo; H to 1 Mo (×2)"}, "top": {"eV_against_the_top_on_the_structures_mesh": 0.0, "parting_Si1–H3_Å": 2.03, "bonded": "Si to 6 Mo; H to 1 Mo (×2)"}, "after": {"eV_against_the_top_on_the_structures_mesh": -0.36, "parting_Si1–H3_Å": 3.37, "bonded": "Si to 6 Mo; H to 1 Mo; H to 3 Mo"}}, "at_the_top": {"bonds_to_the_slab_Å": {"Si1–Mo(s)": [2.53, 2.54, 2.61, 2.92, 3.13, 3.16], "H2–Mo(s)": [1.88], "H3–Mo(s)": [1.81]}, "own_bonds_Å": {"Si1–H2": 1.69, "Si1–Cl4": 2.12}, "bader_charge_e": -0.78, "bader_charges_e": {"Si1": 0.88, "H2": -0.56, "H3": -0.35, "Cl4": -0.75}, "work_function_eV": {"clean": 4.45, "with_it": 4.77}, "d_band_centre_of_the_bonded_atoms_when_clean_eV": -0.2, "largest_move_of_a_slab_atom_Å": 0.11, "wavenumbers_cm-1": "582i 51 66 148 232 260 419 477 499 1102 1371 1564", "structure_Å": "Si1 0.00 0.00 0.76; H2 0.01 -1.54 1.46; H3 2.02 -0.19 0.83; Cl4 -0.40 0.96 2.61; Mo(s) -1.05 0.35 -1.51; Mo(s) 0.97 -1.56 -1.51; Mo(s) 1.94 0.85 -0.65; Mo(s) -0.07 2.77 -0.70; Mo(s) -3.04 -0.43 0.02; Mo(s) -0.97 -2.31 0.05"}}, "run_times": ["a search for a fragment's poses with the learned potential PET-MAD (70 atoms): 189 s on 16 vCPUs (AMD EPYC).", "a search for a step's saddles with the learned potential PET-MAD (70 atoms): 606 s on 16 vCPUs (Intel Xeon).", "rev-vdW-DF2 search for a saddle and its ends in our DFT code, with the learned potential PET-MAD choosing the steps, 2 runs (70 atoms): 1,146 to 2,724 s each on 16 vCPUs (Intel Xeon).", "rev-vdW-DF2 relaxation of a slab in our DFT code (66 atoms): 29 s on 16 vCPUs (AMD EPYC).", "rev-vdW-DF2 single point on a slab in our DFT code, with a search for lower electronic states, 3 runs (66 to 70 atoms): 15 to 438 s each on 16 vCPUs (AMD EPYC).", "r²SCAN+rVV10 single point on a slab in our DFT code, with a search for lower electronic states, 2 runs (66 to 70 atoms): 109 to 252 s each on 16 vCPUs (AMD EPYC, Intel Xeon).", "optB88-vdW single point on a slab in our DFT code, with a search for lower electronic states, 2 runs (66 to 70 atoms): 31 to 66 s each on 16 vCPUs (AMD EPYC).", "RPBE single point on a slab in our DFT code, with a search for lower electronic states, 2 runs (66 to 70 atoms): 29 to 40 s each on 16 vCPUs (AMD EPYC).", "searches for saddles and their ends with a learned potential, and not DFT (70 atoms): 17 s on one shared H100.", "rev-vdW-DF2 force constants of an adsorbate by finite differences in our DFT code (70 atoms): 448 s on 16 vCPUs (Intel Xeon)."]}